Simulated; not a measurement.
{"formula": "Na2O2", "space_group": "P-62m", "property": "Seebeck coefficient against doping and temperature", "of": {"carriers": "electrons"}, "method": {"name": "Boltzmann equation at a constant relaxation time, on r²SCAN's bands with spin–orbit coupling", "program": "The DFT code and BoltzTraP2 26.3.1", "known_error": "In our only tests with gaps over 1 eV in r²SCAN, on three oxides and TiCoSb, whose gaps reach 2.2 eV, it fell short of all 14 measured coefficients, typically by a third."}, "notes": ["BoltzTraP2 interpolated the bands from 77 k-points that symmetry leaves distinct, and misses further points near the edges by about 4 meV.", "Each mass is that of one parabolic band with as many electrons and the same conductivity or Seebeck coefficient.", "The values without an axis are for grains of all orientations side by side.", "While one sign of carrier conducts, the coefficient depends on how the relaxation time changes with energy, and not on its length. The second set of values has scattering in proportion to the density of states, which in doped crystals missed measurements by more, nearly always falling short, and sometimes had the wrong sign.", "Doping only moves the Fermi level in the static crystal's bands, which is crude at 10²¹ per cm³. Phonon drag and polarons are left out, and whether the crystal can be so doped or so heated isn't calculated.", "The remaining notes are on the crystal's structure and ground state.", "The gap in r²SCAN is typically 20 to 30% too narrow, by our tests."], "caution": "Some of these results are doubtful; see the notes after them.", "values": {"net_doping_per_cm3": [1e+18, 1e+19, 1e+20, 1e+21], "seebeck_coefficient_microvolt_per_K": {"300 K": [-473, -278, -110, -32], "600 K": [-567, -370, -184, -63], "900 K": [-626, -428, -237, -94]}, "seebeck_coefficient_with_scattering_by_density_of_states_microvolt_per_K": {"300 K": [-420, -229, -75, -10], "600 K": [-512, -315, -135, -21], "900 K": [-564, -367, -178, -37]}, "seebeck_coefficient_by_axis_microvolt_per_K": {"a": {"300 K": [-470, -275, -106, -24], "600 K": [-559, -362, -176, -44], "900 K": [-611, -413, -221, -63]}, "c": {"300 K": [-475, -280, -113, -35], "600 K": [-571, -374, -189, -71], "900 K": [-633, -436, -246, -107]}}, "conductivity_over_relaxation_time_1e18_per_ohm_m_s": {"300 K": [0.038, 0.38, 3.7, 31], "600 K": [0.036, 0.36, 3.6, 31], "900 K": [0.035, 0.35, 3.4, 30]}, "conductivity_over_relaxation_time_by_axis_1e18_per_ohm_m_s": {"a": {"300 K": [0.022, 0.22, 2.1, 14], "600 K": [0.02, 0.2, 1.9, 14], "900 K": [0.018, 0.18, 1.8, 12]}, "c": {"300 K": [0.071, 0.7, 7.0, 65], "600 K": [0.069, 0.69, 6.9, 65], "900 K": [0.068, 0.68, 6.8, 65]}}, "fermi_level_above_the_conduction_band_bottom_eV": {"300 K": [-0.08, -0.01, 0.08, 0.37], "600 K": [-0.21, -0.09, 0.06, 0.35], "900 K": [-0.37, -0.19, 0.01, 0.34]}, "conductivity_mass_in_electron_masses": {"300 K": [0.74, 0.74, 0.76, 0.9], "600 K": [0.77, 0.77, 0.79, 0.92], "900 K": [0.81, 0.81, 0.82, 0.94]}, "seebeck_mass_in_electron_masses": {"300 K": [0.85, 0.85, 0.87, 1.1], "600 K": [0.88, 0.89, 0.9, 1.1], "900 K": [0.93, 0.93, 0.95, 1.1]}, "highest_power_factor_over_relaxation_time_1e10_W_per_m_K2_s": {"300 K": 4.5, "600 K": 13, "900 K": 27}, "doping_at_that_power_factor_per_cm3": {"300 K": 7e+19, "600 K": 3e+20, "900 K": 1e+21}, "seebeck_coefficient_at_that_power_factor_microvolt_per_K": {"300 K": -131, "600 K": -124, "900 K": -94}, "with_a_coefficient_of_at_least_100_microvolt_per_K": {"highest_power_factor_over_relaxation_time_1e10_W_per_m_K2_s": {"900 K": 27}, "doping_at_that_power_factor_per_cm3": {"900 K": 9e+20}, "seebeck_coefficient_at_that_power_factor_microvolt_per_K": {"900 K": -101}}, "gap_of_these_bands_eV": 2.48}, "structure": {"cell": {"a": 6.156, "c": 4.435}, "sites": [["Na", "3f", 0.2999, 0, 0], ["Na", "3g", 0.6343, 0, 0.5], ["O", "2e", 0, 0, 0.3289], ["O", "4h", "1/3", "2/3", 0.1732]], "relaxed_in": "r²SCAN", "starting_structure": "a measured one from the Crystallography Open Database"}, "ground_state": {"method": "r²SCAN", "program": "dft", "energy_above_hull_meV_per_atom": 0, "magnetic_order": "none"}, "notes_on_the_results": {"notes": ["The bands have a gap of 2.48 eV, against a gap of 2.50 eV without spin–orbit coupling.", "Within 0.3 eV of their bottom, the conduction bands have minima at A (one valley). Valleys with a barrier of under 15 meV between them count as one.", "The highest power factor is sought among the dopings of 10¹⁷ to 10²¹ per cm³ that give the coefficient the carriers' own sign, and leave the Fermi level within 0.5 eV of the gap. At 900 K it is still rising at one of those limits. At 900 K its coefficient is under 100 μV/K in size, so the carriers' own conduction of heat would leave a poor thermoelectric."]}, "run_times": {"this_property": ["r²SCAN+SOC single point with band energies, 2 runs (12 atoms, 80 k-points): 10 s (bands at 35 k-points) and 13 s (bands at 72 k-points) on 16 vCPUs (AMD EPYC).", "r²SCAN+SOC single point with band energies (12 atoms, 80 k-points, bands at 10 k-points): 15 s on 4 vCPUs (AMD EPYC).", "BoltzTraP2, band interpolation and Boltzmann transport (12 atoms, 18 bands, 77 irreducible k-points): 9 s on 4 vCPUs (Intel Xeon).", "BoltzTraP2, band interpolation and search for valleys (12 atoms, 18 bands, 77 irreducible k-points): 3 s on 4 vCPUs (Intel Xeon).", "Together these used 7.9 vCPU-minutes."]}}